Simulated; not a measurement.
{"formula": "C12H12N2O5", "space_group": "P-1", "property": "orbital make-up of the electronic states", "method": {"name": "r²SCAN+rVV10, with Löwdin's projections of the states", "program": "our DFT code", "known_error": "In our tests on 61 crystals, our DFT code and VASP agreed within 0.05 eV on a centre and 1 point on a share nine times in ten, but another choice of orbitals often changes a share by 10 to 60% of itself, and typically moves a centre by 0.1 eV, or by 0.3 for an early metal's d and 0.7 for a metal's p."}, "notes": ["Our DFT code projects the states on free atoms' orbitals, made orthogonal by Löwdin's method, and our own script averages over energy, so counts and shares are approximate.", "A shell's centre is the mean energy of the middle 80% of its filled states, over all its element's atoms, and its marks are the means around their 10% and 90% points. Its count includes its share of the bonds, so a formally empty shell has one too.", "What a shell has below the lowest energy that is counted, as in the 2s bands of N, O and F, is left out, so its count can be short.", "Energies are from the valence-band top, and states are counted down to −12 eV. A shell may have gaps between its marks, so its centre is a mean and needn't be a level. Weight in a distant band can pull a mark far out, and the centre too.", "The shares of the highest filled and the lowest empty state are means over any states that are degenerate with them. Those within 0.3 eV can differ, since a flatter band nearby can outweigh that state.", "The rest of the states lies in shells that aren't named, such as most elements' outer s, or in no orbital, as between the atoms.", "The remaining notes are on the crystal's structure and ground state.", "In a crystal of molecules, the gap in r²SCAN+rVV10 was typically 35 to 45% narrower than by G₀W₀ in our tests."], "structure": {"cell": {"a": 6.564, "b": 6.485, "c": 14.339, "alpha": 86.52, "beta": 81.58, "gamma": 70.55}, "sites": [["C", "2i", 0.0431, 0.2435, 0.3264], ["C", "2i", 0.0472, 0.2198, 0.5812], ["C", "2i", 0.11, 0.2453, 0.4849], ["C", "2i", 0.1891, 0.2091, 0.6442], ["C", "2i", 0.2401, 0.5592, 0.9759], ["C", "2i", 0.241, 0.7589, 0.0064], ["C", "2i", 0.3162, 0.2625, 0.4559], ["C", "2i", 0.32, 0.4988, 0.8836], ["C", "2i", 0.3217, 0.8987, 0.9457], ["C", "2i", 0.4042, 0.6367, 0.822], ["C", "2i", 0.4034, 0.8379, 0.8538], ["C", "2i", 0.4506, 0.2546, 0.5222], ["H", "2i", 0.0918, 0.7648, 0.7071], ["H", "2i", 0.0847, 0.389, 0.3021], ["H", "2i", 0.1123, 0.7921, 0.3925], ["H", "2i", 0.1498, 0.1894, 0.7194], ["H", "2i", 0.1843, 0.0969, 0.3111], ["H", "2i", 0.1801, 0.4533, 0.0255], ["H", "2i", 0.3203, 0.3451, 0.8577], ["H", "2i", 0.3203, 0.0519, 0.9722], ["H", "2i", 0.3751, 0.2828, 0.3826], ["H", "2i", 0.3873, 0.7345, 0.4957], ["H", "2i", 0.47, 0.9416, 0.8053], ["H", "2i", 0.4928, 0.4307, 0.7151], ["O", "2i", 0.0337, 0.746, 0.5737], ["O", "2i", 0.0904, 0.6944, 0.1555], ["O", "2i", 0.1736, 0.9919, 0.1303], ["O", "2i", 0.4764, 0.7872, 0.3229], ["O", "2i", 0.4849, 0.5852, 0.7328], ["N", "2i", 0.1637, 0.8193, 0.1032], ["N", "2i", 0.388, 0.2276, 0.6148]], "relaxed_in": "r²SCAN+rVV10", "starting_structure": "a measured one from the Crystallography Open Database"}, "values": {"filled_shells": {"C 2p": {"electrons_per_atom": 2.7, "centre_eV": -5.14, "lower_mark_eV": -9.5, "upper_mark_eV": -1.3}, "H 1s": {"electrons_per_atom": 0.6, "centre_eV": -6.05, "lower_mark_eV": -9.9, "upper_mark_eV": -3.3}, "O 2p": {"electrons_per_atom": 4.4, "centre_eV": -3.79, "lower_mark_eV": -8.3, "upper_mark_eV": -0.9}, "N 2p": {"electrons_per_atom": 2.2, "centre_eV": -7.3, "lower_mark_eV": -9.8, "upper_mark_eV": -3.7}}, "shares_within_0.3_eV_of_the_valence_band_top_percent": {"O 2p": 49, "C 2p": 42, "N 2p": 6, "H 1s": 1, "the rest": 1}, "shares_within_0.3_eV_of_the_conduction_band_bottom_percent": {"O 2p": 44, "N 2p": 26, "C 2p": 26, "the rest": 3}, "shares_of_the_highest_filled_state_percent": {"O 2p": 57, "C 2p": 30, "N 2p": 9, "H 1s": 2, "the rest": 2}, "shares_of_the_lowest_empty_state_percent": {"O 2p": 45, "C 2p": 26, "N 2p": 26, "the rest": 3}}, "ground_state": {"method": "r²SCAN+rVV10", "program": "our DFT code", "energy_above_hull_meV_per_atom": 384, "magnetic_order": "none"}, "notes_on_the_results": {"notes": ["The remaining notes are on the crystal's structure and ground state.", "Its volume ends 6% smaller than in the measured structure from which it began. The calculation leaves out thermal and zero-point expansion."]}, "run_times": {"this_property": ["Our DFT code, r²SCAN+rVV10 single point with density of states (62 atoms, 48 k-points, 324-point k-mesh for the density of states): 2.8 min on 16 vCPUs (Intel Xeon)."]}}